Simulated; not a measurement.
{"formula": "K3Sc3PaS8", "space_group": "R-3m", "property": "electric field gradients and quadrupole couplings", "method": {"name": "r²SCAN+rVV10", "program": "dft", "known_error": "In our tests on 74 crystals, none a known magnet or with a U, 83 quadrupole couplings lay typically 10% from the measured ones, but small ones can be far off, and in four salts with nearly degenerate d orbitals Fe's Mössbauer splittings were mostly 1.6 to 3 times too large."}, "notes": ["The gradients are for atoms at rest. Vzz is the tensor's principal value of largest size. A coupling is the size of eQVzz/h, for the isotope's tabulated quadrupole moment Q (Stone, IAEA, INDC(NDS)-0833, 2021). A site's number counts its element's sites in the structure's order.", "Spin–orbit coupling is left out, which can move the gradients at and beside Pa. In our tests it moved some heavy elements' by next to nothing, and Bi's in Bi₂Se₃ by over half.", "The gradients are those of the magnetic state, whose order, uneven filling of the orbitals or slight distortion can give a site a gradient or an asymmetry that the structure's symmetry forbids. Where it makes a site's atoms differ, the largest is given. An NQR line leaves out the hyperfine field of that order, which would split it.", "The remaining notes are on the crystal's structure and ground state.", "Few compounds of Pa have been made, so a missing competing phase is likelier than usual.", "A partly filled 5f shell has several states in r²SCAN, and a calculation can end in one that is up to 0.1 eV per atom above the lowest, with another gap and another ranking of the magnetic orders.", "r²SCAN puts the filled 5f levels of protactinium too high and the empty ones too low, so the real gap may be much wider than r²SCAN's.", "With spin–orbit coupling a gap in r²SCAN+rVV10 is usually too narrow, so it needn't be nearer the real one than the gap without.", "r²SCAN+rVV10 can choose the wrong magnetic order, or give one to a crystal that really has none."], "caution": "The crystal's structure or ground state is in some doubt; see the notes after the results.", "structure": {"cell": {"a": 7.677, "c": 21.94}, "sites": [["K", "9d", 0.5, 0, 0.5], ["Sc", "9e", 0.5, 0, 0], ["Pa", "3a", 0, 0, 0], ["S", "6c", 0, 0, 0.2694], ["S", "18h", 0.1603, 0.8397, 0.601]], "relaxed_in": "r²SCAN+rVV10", "starting_structure": "a calculated one from the Alexandria database"}, "values": {"sites": {"K": {"Vzz_1e21_V_per_m2": -2.13, "asymmetry": 0.56, "isotope": "39K", "quadrupole_coupling_size_MHz": 3.11, "highest_NQR_line_MHz": 1.63}, "Sc": {"Vzz_1e21_V_per_m2": 0.5, "asymmetry": 0.47, "Vzz_axis": "at 63° to its shortest bond (to S)", "isotope": "45Sc", "quadrupole_coupling_size_MHz": 2.66, "highest_NQR_line_MHz": 0.556}, "Pa": {"Vzz_1e21_V_per_m2": null}, "S1": {"Vzz_1e21_V_per_m2": -0.42, "asymmetry": 0.0, "isotope": "33S", "quadrupole_coupling_size_MHz": 0.706, "highest_NQR_line_MHz": 0.353}, "S2": {"Vzz_1e21_V_per_m2": -2.57, "asymmetry": 0.14, "isotope": "33S", "quadrupole_coupling_size_MHz": 4.31, "highest_NQR_line_MHz": 2.16}}}, "ground_state": {"method": "r²SCAN+rVV10", "program": "dft", "energy_above_hull_meV_per_atom": 21, "magnetic_order": "ferromagnetic", "kind_of_order_is_decided_in_this_method": false}, "notes_on_the_results": {"notes": ["In 10²¹ V/m², Vzz comes out as +16.1 (asymmetry 0.00) at Pa. That isn't given as a value, since the f shell may be partly filled, and this calculation can't be relied on for which of its orbitals are filled.", "The remaining notes are on the crystal's structure and ground state.", "The ground state's moments on protactinium are the spins alone, without the orbital moments that spin–orbit coupling brings. The real moments on protactinium, and their order, may be quite different, or they may vanish.", "The magnetic order is undecided, since the lowest states are too close to rank with confidence. The spins lie 7.7 Å or more apart and hardly couple, so they would be paramagnetic at all but the lowest temperatures.", "The gap depends on the order: in r²SCAN+rVV10 and on the same k-points, another state, with opposed spins and no net moment, has a gap that is 0.07 eV wider."]}, "run_times": {"this_property": ["r²SCAN+rVV10 single point with electric field gradients (15 atoms, 128 k-points, spin-polarised): 32 s on 16 vCPUs (Intel Xeon)."]}}